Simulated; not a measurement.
{"material": "amorphous SiSnO₄ on Ga₂AsSb", "family": "amorphous insulators on silicon, germanium and other cubic channels", "design": {"channel": "Ga2AsSb", "host": "Sn", "guest": "Si", "share": 0.5, "nitrogen": 0}, "what": "one cell of amorphous SiSnO₄", "formula": "Sn19O76Si19", "method": "Quenched from the melt with the learned potential PET-MAD, which also gave the vibrations, and relaxed with its cell in r²SCAN (our DFT code). The gap with vibrations is from one snapshot, so its difference from the gap at rest is noisy. A gap is at Γ. It passes over one filled level for every 20 anions, and up to as many empty ones that are spread over fewer than ten atoms. The optical permittivity is from r²SCAN in VASP.", "check_against_measurements": {"summary": "This method failed its check, against internal photoemission from one group on 12 channels and photoemission from seven groups on silicon. Between channels, a change in the insulator's conduction edge over the channel's valence edge was 0.68 eV off (root mean square), where 0.5 was allowed and predicting no change gives 0.70. A change of insulator was 0.69 eV off for electrons, against 0.64, and 0.87 for holes, against 0.92. Without silica, both were about twice as far off as predicting no change. Against internal photoemission, the conduction edges of insulators other than silica lay 0.5 eV too low on silicon, on average, and 0.5 eV too high on germanium. Barriers for holes were 0.7 eV too high on average, and Al₂O₃'s and HfO₂'s on silicon 0.9 to 2.3 eV too high. Nine of the alloy channels weren't compared, SiGe among them. The channel's gap, which the barrier for electrons subtracts, is unchecked, as are the density, the permittivity and the bonds.", "properties": {}}, "caveats": ["By our own rule, a cell is partly crystallised if its cations' strongest Bragg peak is over half a perfect crystal's. Glassy ones have 0.15 to 0.4 of it, and some lie between.", "The hybrid's gaps of these glasses can miss those of real films by about 2 eV either way. Silica's is 9.9 eV against a measured 8.9 (Afanas'ev and Stesmans, 2000)."], "quench_ps": 14.7, "partly_crystallised": false, "density_g_cm3": 3.795, "optical_permittivity_zz": 2.739, "gap_ev": {"r2scan": 2.57, "hse06": 3.688, "dielectric_dependent_pbe0": 5.614, "dielectric_dependent_pbe0_with_vibrations": 5.516}, "cations": {"Si": {"anions_around": 4.0, "median_bond_angstrom": 1.624}, "Sn": {"anions_around": 5.316, "median_bond_angstrom": 2.045}}, "largest_force_left_ev_angstrom": 0.046, "structure_from_learned_potential": {"lattice_angstrom": [[12.305, 0.0, 0.0], [0.0, 12.305, 0.0], [0.0, 0.0, 12.305]], "sites_fractional": [["Sn", 0.7716, 0.5401, 0.3633], ["Si", 0.6626, 0.6803, 0.0329], ["Si", 0.7933, 0.2409, 0.9651], ["Si", 0.8246, 0.3888, 0.5584], ["Sn", 0.5451, 0.1292, 0.8735], ["O", 0.5388, 0.1828, 0.1998], ["O", 0.0648, 0.3061, 0.802], ["O", 0.4491, 0.9996, 0.8117], ["Sn", 0.0579, 0.5386, 0.0241], ["O", 0.4292, 0.8156, 0.9971], ["O", 0.6613, 0.8495, 0.366], ["O", 0.2694, 0.4941, 0.5067], ["Si", 0.8345, 0.3877, 0.1659], ["O", 0.7046, 0.6346, 0.7444], ["O", 0.3803, 0.4246, 0.1291], ["O", 0.0325, 0.0092, 0.0881], ["O", 0.4658, 0.7478, 0.3293], ["O", 0.2334, 0.9845, 0.7503], ["O", 0.156, 0.6029, 0.6541], ["Si", 0.7056, 0.5385, 0.8356], ["O", 0.2913, 0.6924, 0.443], ["Sn", 0.4449, 0.768, 0.1665], ["Si", 0.7468, 0.8761, 0.4638], ["Si", 0.5661, 0.9354, 0.3329], ["O", 0.994, 0.6692, 0.0981], ["O", 0.9864, 0.0193, 0.8762], ["O", 0.6614, 0.7929, 0.9631], ["O", 0.3863, 0.0525, 0.6126], ["O", 0.8682, 0.1396, 0.0044], ["Si", 0.2968, 0.523, 0.1624], ["O", 0.1365, 0.0141, 0.2803], ["Sn", 0.9441, 0.4146, 0.8042], ["Sn", 0.7491, 0.9967, 0.6775], ["O", 0.4963, 0.7495, 0.7697], ["O", 0.2789, 0.1264, 0.3998], ["O", 0.7408, 0.4439, 0.2396], ["O", 0.5287, 0.7274, 0.5274], ["Sn", 0.6314, 0.7407, 0.6582], ["O", 0.7128, 0.2404, 0.3269], ["Sn", 0.275, 0.7596, 0.9985], ["O", 0.5725, 0.6819, 0.1283], ["Sn", 0.1122, 0.9343, 0.835], ["O", 0.3451, 0.639, 0.1086], ["Sn", 0.3756, 0.3352, 0.9995], ["Sn", 0.6886, 0.285, 0.754], ["O", 0.2855, 0.741, 0.8192], ["O", 0.2257, 0.3303, 0.9529], ["O", 0.5087, 0.9224, 0.207], ["O", 0.1886, 0.8988, 0.975], ["Sn", 0.1849, 0.9725, 0.135], ["Sn", 0.9416, 0.0247, 0.4839], ["O", 0.6358, 0.0445, 0.3181], ["O", 0.5315, 0.2345, 0.7497], ["O", 0.6657, 0.2243, 0.9354], ["O", 0.3514, 0.8257, 0.6329], ["O", 0.7502, 0.7835, 0.5584], ["Si", 0.8426, 0.2494, 0.3504], ["O", 0.3678, 0.6089, 0.6675], ["O", 0.4476, 0.1892, 0.9953], ["O", 0.5248, 0.2009, 0.4166], ["O", 0.1776, 0.4965, 0.1197], ["O", 0.7429, 0.2956, 0.605], ["O", 0.4573, 0.5547, 0.4214], ["O", 0.9153, 0.4187, 0.6467], ["O", 0.7653, 0.5011, 0.5161], ["O", 0.2919, 0.534, 0.2927], ["O", 0.8349, 0.2851, 0.8437], ["O", 0.8916, 0.1356, 0.385], ["Si", 0.5328, 0.6608, 0.4094], ["Sn", 0.3961, 0.1641, 0.4987], ["Si", 0.602, 0.1714, 0.3163], ["O", 0.9016, 0.0225, 0.6407], ["O", 0.2635, 0.4276, 0.7146], ["O", 0.8291, 0.5089, 0.8668], ["O", 0.6915, 0.1099, 0.7701], ["O", 0.2425, 0.9122, 0.4313], ["O", 0.3268, 0.1727, 0.7868], ["Si", 0.3725, 0.73, 0.7176], ["Sn", 0.1265, 0.6652, 0.7954], ["Si", 0.3248, 0.5694, 0.4145], ["Sn", 0.3675, 0.8298, 0.4735], ["O", 0.9098, 0.4928, 0.1307], ["O", 0.779, 0.6675, 0.0942], ["O", 0.8767, 0.6346, 0.2878], ["O", 0.6543, 0.883, 0.7485], ["O", 0.8972, 0.2974, 0.2386], ["O", 0.0174, 0.3837, 0.9846], ["O", 0.2814, 0.8317, 0.1526], ["O", 0.0507, 0.8026, 0.7762], ["O", 0.4715, 0.9467, 0.4234], ["O", 0.702, 0.9864, 0.5259], ["Si", 0.1036, 0.2974, 0.9275], ["Si", 0.2637, 0.5288, 0.6337], ["Si", 0.9899, 0.086, 0.9915], ["Sn", 0.4695, 0.0675, 0.1136], ["O", 0.8702, 0.8962, 0.4226], ["O", 0.39, 0.2995, 0.5775], ["O", 0.6458, 0.5803, 0.9474], ["O", 0.0826, 0.1789, 0.9798], ["O", 0.7903, 0.3335, 0.0566], ["O", 0.0951, 0.0525, 0.4875], ["O", 0.6482, 0.6346, 0.3637], ["Si", 0.8852, 0.6253, 0.1566], ["Si", 0.1914, 0.0267, 0.399], ["O", 0.0356, 0.5451, 0.8535], ["O", 0.1648, 0.6533, 0.9568], ["Si", 0.3441, 0.0522, 0.7364], ["O", 0.8702, 0.3422, 0.4415], ["Sn", 0.3798, 0.3185, 0.7347], ["Sn", 0.5434, 0.8673, 0.8868], ["O", 0.3124, 0.0673, 0.1184], ["O", 0.4334, 0.3938, 0.8671], ["O", 0.5643, 0.0075, 0.9858], ["O", 0.6454, 0.4351, 0.7822]]}, "structure_after_r2scan": {"lattice_angstrom": [[11.561, 0.296, -0.454], [0.296, 12.731, -0.132], [-0.454, -0.132, 11.931]], "sites_fractional": [["Sn", 0.7856, 0.5385, 0.3744], ["Si", 0.6787, 0.6827, 0.0392], ["Si", 0.7701, 0.2561, 0.9593], ["Si", 0.8372, 0.3692, 0.5617], ["Sn", 0.5151, 0.1408, 0.8587], ["O", 0.5, 0.1824, 0.2306], ["O", 0.134, 0.2991, 0.8179], ["O", 0.4472, 0.9877, 0.8037], ["Sn", 0.0823, 0.5379, 0.0006], ["O", 0.433, 0.8291, 0.9927], ["O", 0.6849, 0.8639, 0.3775], ["O", 0.2768, 0.5071, 0.4869], ["Si", 0.8275, 0.3776, 0.1778], ["O", 0.7146, 0.6299, 0.7418], ["O", 0.4352, 0.4418, 0.1353], ["O", 0.0049, 0.0047, 0.0714], ["O", 0.47, 0.7576, 0.3275], ["O", 0.2033, 0.99, 0.7399], ["O", 0.1468, 0.6269, 0.623], ["Si", 0.7032, 0.5414, 0.8359], ["O", 0.2879, 0.7005, 0.4283], ["Sn", 0.4536, 0.784, 0.1618], ["Si", 0.7807, 0.87, 0.4843], ["Si", 0.5742, 0.9451, 0.3519], ["O", 0.0307, 0.6248, 0.1243], ["O", 0.9181, 0.0066, 0.8653], ["O", 0.6817, 0.7944, 0.9755], ["O", 0.3625, 0.0473, 0.6078], ["O", 0.8272, 0.1449, 0.0052], ["Si", 0.3354, 0.5375, 0.1422], ["O", 0.1286, 0.0446, 0.2541], ["Sn", 0.9458, 0.404, 0.8149], ["Sn", 0.7869, 0.003, 0.7205], ["O", 0.5051, 0.7641, 0.7688], ["O", 0.2973, 0.1216, 0.3824], ["O", 0.7361, 0.4398, 0.255], ["O", 0.5337, 0.7348, 0.5332], ["Sn", 0.6495, 0.7534, 0.6691], ["O", 0.6965, 0.2454, 0.3437], ["Sn", 0.2689, 0.7746, 0.9785], ["O", 0.5928, 0.6956, 0.1391], ["Sn", 0.0663, 0.9387, 0.7986], ["O", 0.3612, 0.6529, 0.0924], ["Sn", 0.3727, 0.3337, 0.0302], ["Sn", 0.6565, 0.2925, 0.7387], ["O", 0.2804, 0.7411, 0.8082], ["O", 0.2236, 0.2666, 0.0393], ["O", 0.5156, 0.9329, 0.2164], ["O", 0.1606, 0.9041, 0.9478], ["Sn", 0.1739, 0.9758, 0.1155], ["Sn", 0.9596, 0.0183, 0.4951], ["O", 0.6282, 0.0583, 0.3558], ["O", 0.4965, 0.2387, 0.7174], ["O", 0.6359, 0.2528, 0.9089], ["O", 0.3342, 0.8315, 0.6256], ["O", 0.7747, 0.7761, 0.5717], ["Si", 0.837, 0.2317, 0.3567], ["O", 0.3747, 0.6211, 0.6564], ["O", 0.46, 0.1961, 0.0109], ["O", 0.5158, 0.2201, 0.4568], ["O", 0.237, 0.4853, 0.0547], ["O", 0.7399, 0.2956, 0.6035], ["O", 0.4708, 0.5673, 0.4083], ["O", 0.9438, 0.3829, 0.6554], ["O", 0.7866, 0.4861, 0.5243], ["O", 0.2907, 0.5496, 0.2667], ["O", 0.8313, 0.2876, 0.8445], ["O", 0.8779, 0.1142, 0.3891], ["Si", 0.544, 0.6719, 0.4116], ["Sn", 0.3779, 0.1732, 0.5204], ["Si", 0.5817, 0.1796, 0.3482], ["O", 0.956, 0.0113, 0.6657], ["O", 0.2535, 0.4605, 0.7052], ["O", 0.8354, 0.5057, 0.8803], ["O", 0.6806, 0.1175, 0.7616], ["O", 0.2444, 0.9146, 0.3804], ["O", 0.3302, 0.1532, 0.8035], ["Si", 0.3741, 0.7385, 0.7098], ["Sn", 0.1105, 0.6688, 0.7731], ["Si", 0.328, 0.5824, 0.3965], ["Sn", 0.3645, 0.8343, 0.4653], ["O", 0.922, 0.4629, 0.1543], ["O", 0.805, 0.6472, 0.0997], ["O", 0.9067, 0.612, 0.3078], ["O", 0.6814, 0.8884, 0.7653], ["O", 0.8827, 0.2723, 0.2397], ["O", 0.0281, 0.3788, 0.9743], ["O", 0.2715, 0.8354, 0.1398], ["O", 0.0159, 0.7992, 0.7539], ["O", 0.4816, 0.9411, 0.4442], ["O", 0.7563, 0.9824, 0.5547], ["Si", 0.116, 0.2723, 0.9483], ["Si", 0.2633, 0.5483, 0.6153], ["Si", 0.9475, 0.0825, 0.9798], ["Sn", 0.4712, 0.0709, 0.1159], ["O", 0.9107, 0.8794, 0.4441], ["O", 0.2724, 0.2729, 0.588], ["O", 0.6421, 0.5925, 0.9449], ["O", 0.0416, 0.1672, 0.9491], ["O", 0.7689, 0.3429, 0.0572], ["O", 0.1152, 0.0586, 0.4797], ["O", 0.6725, 0.6516, 0.3806], ["Si", 0.9119, 0.5914, 0.1737], ["Si", 0.1984, 0.036, 0.376], ["O", 0.0499, 0.5329, 0.8313], ["O", 0.1431, 0.676, 0.9438], ["Si", 0.3266, 0.0388, 0.7339], ["O", 0.8886, 0.3141, 0.4515], ["Sn", 0.2926, 0.3124, 0.7465], ["Sn", 0.5577, 0.8798, 0.8939], ["O", 0.3102, 0.0471, 0.077], ["O", 0.3851, 0.3688, 0.8768], ["O", 0.5717, 0.0215, 0.9838], ["O", 0.6369, 0.4437, 0.7767]]}, "run_times": ["r²SCAN and HSE06 on the channel's crystal in our DFT code (8 atoms): 91 s on 16 vCPUs (AMD EPYC).", "melt, quench and vibrations of the glass with PET-MAD, 6 runs (114 atoms): 2,376 to 2,597 s each on 4 vCPUs (AMD EPYC).", "r²SCAN relaxation of the glass in our DFT code, 6 runs (114 atoms): 171 to 1,532 s each on 16 vCPUs (AMD EPYC, Intel Xeon).", "levels of the glass in our DFT code, once with HSE06 and twice with dielectric-dependent PBE0, 6 runs (114 atoms): 334 to 746 s each on 16 vCPUs (AMD EPYC, Intel Xeon).", "melt and quench of the insulator on the channel with PET-MAD, 10 runs (256 atoms): 455 to 1,346 s each on 16 vCPUs (AMD EPYC, Intel Xeon).", "r²SCAN relaxation of the stack in our DFT code, 10 runs (256 atoms): 299 to 738 s each on 16 vCPUs (AMD EPYC, Intel Xeon)."]}